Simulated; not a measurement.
{"series": "Exchange of SiMe3 in Se(SiMe3)2 with a co-reactant, in the gas", "what_changes": "the co-reactant", "about": "These values are gathered from the members' own records, and the series may have further members that aren't given here. A pair of members is compared in the methods that have both. The methods disagree on it if two put it in opposite orders, each by more than any stated margin, and it's otherwise too close to tell if one is within that margin. Signs are counted likewise. A percentage is null where the mean size is within the margin. Agreement between methods doesn't show that they're right.", "quantities": [{"quantity": "the reaction's enthalpy at 298 K, in kJ/mol", "methods_and_checks": ["Single points, in Gaussian bases, on PBE0-D3(BJ) structures, with shared vibrational and spin–orbit terms. CCSD(T) is in a triple-zeta basis, with MP2's correction to quadruple zeta. A member may never have been made. The check that follows covers only the members that are marked as within it. On 30 measured exchange enthalpies (nearly all the mean, per ligand, of replacing all of a centre's halides, methyls or hydrides with HF or water), ωB97M-V is off by a mean of 5 kJ/mol (11%), and passes the marks that were set beforehand."], "members": [{"member": "HF, which leaves F on the centre and gives H–SiMe3", "ωB97M-V": 187.1, "PBE0-D3(BJ)": 199.5, "r²SCAN-D4": 188.6, "ωB97M(2)": 192.7, "CCSD(T)": 206.0}, {"member": "NH3, which leaves NH2 on the centre and gives H–SiMe3", "ωB97M-V": 167.7, "PBE0-D3(BJ)": 173.1, "r²SCAN-D4": 169.1, "ωB97M(2)": 168.8, "CCSD(T)": 171.5}, {"member": "H2O, which leaves OH on the centre and gives H–SiMe3", "ωB97M-V": 190.2, "PBE0-D3(BJ)": 198.1, "r²SCAN-D4": 189.7, "ωB97M(2)": 191.9, "CCSD(T)": 199.3}], "agreement": {"margin": 4.0, "all methods": {"on_each_member's_sign": {"agree": 3, "disagree": 0}, "on_each_pair's_order": {"agree": 2, "disagree": 0, "too_close_to_tell": 1}}, "PBE0-D3(BJ) against ωB97M-V": {"on_each_member's_sign": {"agree": 3, "disagree": 0}, "on_each_pair's_order": {"agree": 2, "disagree": 0, "too_close_to_tell": 1}, "mean_difference": 8.57, "mean_absolute_difference_as_percent_of_the_mean_size": 4.7, "mean_absolute_difference_in_changes_between_members_as_percent_of_their_mean_size": 31.1}, "r²SCAN-D4 against ωB97M-V": {"on_each_member's_sign": {"agree": 3, "disagree": 0}, "on_each_pair's_order": {"agree": 2, "disagree": 0, "too_close_to_tell": 1}, "mean_difference": 0.8, "mean_absolute_difference_as_percent_of_the_mean_size": 0.6, "mean_absolute_difference_in_changes_between_members_as_percent_of_their_mean_size": 8.9}, "ωB97M(2) against ωB97M-V": {"on_each_member's_sign": {"agree": 3, "disagree": 0}, "on_each_pair's_order": {"agree": 2, "disagree": 0, "too_close_to_tell": 1}, "mean_difference": 2.8, "mean_absolute_difference_as_percent_of_the_mean_size": 1.5, "mean_absolute_difference_in_changes_between_members_as_percent_of_their_mean_size": 20.0}, "CCSD(T) against ωB97M-V": {"on_each_member's_sign": {"agree": 3, "disagree": 0}, "on_each_pair's_order": {"agree": 2, "disagree": 0, "too_close_to_tell": 1}, "mean_difference": 10.6, "mean_absolute_difference_as_percent_of_the_mean_size": 5.8, "mean_absolute_difference_in_changes_between_members_as_percent_of_their_mean_size": 67.1}}}, {"quantity": "the saddle point's enthalpy over the separate reactants at 298 K, in kJ/mol", "methods_and_checks": ["Single points, in Gaussian bases, on PBE0-D3(BJ) structures, with shared vibrational and spin–orbit terms. CCSD(T) is in a triple-zeta basis, with MP2's correction to quadruple zeta. A member may never have been made. The check that follows covers only the members that are marked as within it. A check on 9 measured activation energies (of β-hydride elimination from alkyls of B, Al and Ga, and of the decay of SiH4, Si2H6 and GeH4) missed its marks, as only 5 gave a saddle in PBE0. With ωB97M-V added for such saddles, 9 of the same cases give one, and ωB97M-V is off by a mean of 10 kJ/mol (6.3%), and most on Si2H6, whose saddle lies under its products. Its changes between like molecules are 83% off, and too few are clear for a verdict. Any complex of the two reactants isn't calculated here. Where a Lewis acid meets a base such as NH3 or H2O, the barrier from their complex can be higher by 100 kJ/mol or more."], "members": [{"member": "NH3, which leaves NH2 on the centre and gives H–SiMe3", "ωB97M-V": 399.3, "PBE0-D3(BJ)": 371.0, "r²SCAN-D4": 367.5, "ωB97M(2)": 401.2, "CCSD(T)": 396.6}, {"member": "H2O, which leaves OH on the centre and gives H–SiMe3", "ωB97M-V": 400.1, "PBE0-D3(BJ)": 380.3, "r²SCAN-D4": 364.2, "ωB97M(2)": 402.5, "CCSD(T)": 401.8}], "agreement": {"margin": 4.0, "all methods": {"on_each_member's_sign": {"agree": 2, "disagree": 0}, "on_each_pair's_order": {"agree": 0, "disagree": 0, "too_close_to_tell": 1}}, "PBE0-D3(BJ) against ωB97M-V": {"on_each_member's_sign": {"agree": 2, "disagree": 0}, "on_each_pair's_order": {"agree": 0, "disagree": 0, "too_close_to_tell": 1}, "mean_difference": -24.1, "mean_absolute_difference_as_percent_of_the_mean_size": 6.0, "mean_absolute_difference_in_changes_between_members_as_percent_of_their_mean_size": null}, "r²SCAN-D4 against ωB97M-V": {"on_each_member's_sign": {"agree": 2, "disagree": 0}, "on_each_pair's_order": {"agree": 0, "disagree": 0, "too_close_to_tell": 1}, "mean_difference": -33.9, "mean_absolute_difference_as_percent_of_the_mean_size": 8.5, "mean_absolute_difference_in_changes_between_members_as_percent_of_their_mean_size": null}, "ωB97M(2) against ωB97M-V": {"on_each_member's_sign": {"agree": 2, "disagree": 0}, "on_each_pair's_order": {"agree": 0, "disagree": 0, "too_close_to_tell": 1}, "mean_difference": 2.15, "mean_absolute_difference_as_percent_of_the_mean_size": 0.5, "mean_absolute_difference_in_changes_between_members_as_percent_of_their_mean_size": null}, "CCSD(T) against ωB97M-V": {"on_each_member's_sign": {"agree": 2, "disagree": 0}, "on_each_pair's_order": {"agree": 0, "disagree": 0, "too_close_to_tell": 1}, "mean_difference": -0.5, "mean_absolute_difference_as_percent_of_the_mean_size": 0.6, "mean_absolute_difference_in_changes_between_members_as_percent_of_their_mean_size": null}}}]}